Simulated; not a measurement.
{"formula": "TiGeSe4", "space_group": "Cmc2_1", "property": "electric field gradients and quadrupole couplings", "method": {"name": "r²SCAN+rVV10", "program": "dft", "known_error": "In our tests on 74 crystals, 83 quadrupole couplings of various elements lay typically 10% from the measured ones, and within 25% four times in five, though small ones can be far off."}, "notes": ["The gradients are for atoms at rest. Vzz is the tensor's principal value of largest size. A coupling is the size of eQVzz/h, for the isotope's tabulated quadrupole moment Q (Stone, IAEA, INDC(NDS)-0833, 2021). A site's number counts its element's sites in the structure's order."], "caution": "The crystal's structure or ground state is in some doubt; see the notes after the results.", "structure": {"cell": {"a": 3.61, "b": 14.987, "c": 10.16}, "sites": [["Ti", "4a", 0, 0.1541, 0], ["Ge", "4a", 0, 0.2756, 0.1943], ["Se", "4a", 0, 0.1175, 0.7303], ["Se", "4a", 0, 0.2277, 0.4255], ["Se", "4a", 0, 0.3993, 0.6758], ["Se", "4a", 0, 0.4727, 0.4744]], "relaxed_in": "r²SCAN+rVV10", "starting_structure": "a calculated one from the Alexandria database"}, "values": {"sites": {"Ti": {"Vzz_1e21_V_per_m2": -3.03, "asymmetry": 0.03, "Vzz_axis": "towards a neighbouring Ge", "isotope": "49Ti", "quadrupole_coupling_size_MHz": 18.1, "highest_NQR_line_MHz": 3.87}, "Ge": {"Vzz_1e21_V_per_m2": -12.6, "asymmetry": 0.19, "isotope": "73Ge", "quadrupole_coupling_size_MHz": 59.9, "highest_NQR_line_MHz": 9.95}, "Se1": {"Vzz_1e21_V_per_m2": -18.4, "asymmetry": 0.36}, "Se2": {"Vzz_1e21_V_per_m2": 15.6, "asymmetry": 0.4}, "Se3": {"Vzz_1e21_V_per_m2": 39.7, "asymmetry": 0.09}, "Se4": {"Vzz_1e21_V_per_m2": 47.6, "asymmetry": 0.06}}}, "ground_state": {"method": "r²SCAN+rVV10", "program": "dft", "energy_above_hull_meV_per_atom": 49, "magnetic_order": "none"}, "notes_on_the_results": {"notes": ["Among the atoms of Ti, Vzz lies along 2 different directions.", "The remaining notes are on the crystal's structure and ground state.", "In r²SCAN+rVV10, a gap as narrow as this crystal's is often half the real one, or less."]}, "run_times": {"this_property": ["r²SCAN+rVV10 single point with electric field gradients (12 atoms, 144 k-points): 48 s on 4 vCPUs (AMD EPYC)."]}}